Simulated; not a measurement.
{"formula": "RbRuCl6", "space_group": "R-3m", "property": "Mössbauer parameters", "of": {"nucleus": "99Ru"}, "method": {"name": "r²SCAN+rVV10", "program": "dft", "known_error": "In our tests its isomer shifts missed 11 measured ones by 0.06 mm/s on average, of a range of 1.9."}, "notes": ["The parameters are for atoms at rest. Velocities are for the γ ray of 89.4 keV. The coupling is eQVzz, for the excited level's tabulated quadrupole moment Q of +231 mb (Stone, IAEA, INDC(NDS)-0833, 2021).", "The hyperfine field rests on the calculated magnetic order, leaves out its orbital and dipolar parts, which can be as large, and isn't given as a value. In our tests on two oxides, with parallel spins, it was 0.9 and 2.9 times the measured one.", "The isomer shift is against Ru metal, from the density at the nucleus by a straight line that is fitted to the measured shifts of 11 sites. Four of those are complex ions, which we calculated in salts of our own choice. We haven't compared this nucleus's calculated couplings with measured ones.", "The gradients are those of the magnetic state, whose order, uneven filling of the orbitals or slight distortion can give a site a gradient or an asymmetry that the structure's symmetry forbids.", "The gradient at Ru depends on how its open d shell is filled, which spin–orbit coupling, left out here, can change. In our tests on four salts of Fe with nearly degenerate d orbitals, the splittings were mostly 1.6 to 3 times too large.", "The remaining notes are on the crystal's structure and ground state.", "Without a U, the gap in r²SCAN+rVV10 of a compound with moments on an open d shell can be several times too narrow.", "r²SCAN+rVV10 can choose the wrong magnetic order, or give one to a crystal that really has none."], "caution": "The crystal's structure or ground state is in some doubt; see the notes after the results.", "structure": {"cell": {"a": 9.354, "c": 8.361}, "sites": [["Rb", "3a", 0, 0, 0], ["Ru", "3b", 0, 0, 0.5], ["Cl", "18h", 0.1158, 0.8842, 0.6598]], "relaxed_in": "r²SCAN+rVV10", "starting_structure": "a calculated one, made by putting other elements into a structure from the Materials Project or the Crystallography Open Database and relaxing it with the learned potential PET-OMat"}, "values": {"sites": {"Ru": {"isomer_shift_mm_per_s": -0.15, "quadrupole_coupling_mm_per_s": 0.1, "Vzz_1e21_V_per_m2": 1.24, "asymmetry": 0, "Vzz_axis": "along c", "contact_hyperfine_field_T": null}}}, "ground_state": {"method": "r²SCAN+rVV10", "program": "dft", "energy_above_hull_meV_per_atom": 25, "magnetic_order": "antiferromagnetic"}, "notes_on_the_results": {"notes": ["At Ru the calculation gives a contact hyperfine field of size 42.0 T.", "By Löwdin's projections, Ru's d orbitals hold 6.39 electrons, and dxy + dx²−y² − (dxz + dyz)/2 − dz² is +0.03, with z along the axis of Vzz. These counts move charge from anions to cations, so they compare only between sites with like neighbours, and to about 0.03 electron. A positive imbalance makes Vzz more positive, but uneven p orbitals, which aren't counted, often outweigh it.", "The remaining notes are on the crystal's structure and ground state.", "The crystal lies 25 meV per atom above another structure of this formula, one from our own calculations in space group C2/c.", "The ground state leaves out spin–orbit coupling, which is strong on Ru, and can change or remove the moments, and with them the order and any gap."]}, "run_times": {"this_property": ["r²SCAN+rVV10 single point with electric field gradients (16 atoms, 108 k-points, spin-polarised): 9 s on 16 vCPUs (AMD EPYC).", "r²SCAN+rVV10 single point (16 atoms, 108 k-points, spin-polarised): 13 s on 16 vCPUs (AMD EPYC).", "Together these used 5.9 vCPU-minutes."]}}